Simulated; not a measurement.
{"property": "capture of carriers at a defect's level", "host": "wurtzite GaN", "formula": "GaN", "space_group": "P6_3mc", "defect": "Mn on a site of Ga next to a vacancy of N", "symbol": "Mn_Ga–v_N", "level": "(0/-1)", "series": ["Capture at the levels of Mn_Ga–v_N in wurtzite GaN", "Capture at the (0/-1) level of Mn_Ga in wurtzite GaN, alone and with a neighbouring defect", "Capture at the (0/-1) level of v_N in wurtzite GaN, alone and with a neighbouring defect"], "method": "Every value is calculated by DFT, and not measured, in our plane-wave PAW DFT code. Each is under its method's name: the screened hybrid HSE06; DD-r²SCAN, which is r²SCAN with a share of 1/ε∞ = 0.184 of unscreened exact exchange; the middle-range hybrid HISS; or plain r²SCAN, whose gap is too narrow. The cell has 156 sites, on r²SCAN's lattice, with one mean-value k-point and smooth cutoffs centred on 480 eV (HSE06 and HISS) and 510 eV (DD-r²SCAN and r²SCAN). Each charge's start came from a search of many sites, shapes and spins in r²SCAN and HSE06, on an earlier build. HSE06 relaxed those starts. To find two states that a downhill path joins, one charge's structure is then given the other charge and relaxed. Each method relaxed both states at those spins, and followed each along the line through the minima, with closed shells kept unpolarised. Lower electronic states were searched for at both minima's structures, and not at the other points. The points take a looser SCF tolerance than the default, which moved a test's energy by under 0.2 meV. Where the carrier leaves its orbital on the defect, the difference of the two curves is extended as a straight line. Levels have Kumagai and Oba's correction (Phys. Rev. B 89, 195205), and count from that method's own band edges. The ions beyond the cell are added, as a second vibration that a point charge displaces, to the relaxation energies, Huang–Rhys factors, light, barriers and cross-sections. Cross-sections follow Alkauskas, Yan and Van de Walle (Phys. Rev. B 90, 075202), on each method's anharmonic curves. All take HSE06's electron–phonon coupling with the bands within 26 meV of the edge, uncorrected for the cell's charge, and a point charge's Sommerfeld factor at HSE06's harmonic mean mass. That analysis is by our own code. There is no spin–orbit coupling, dispersion term, vibrational entropy or narrowing of the gap by vibrations.", "lab_check": {"result": "This kind missed most of the marks that were set before it was compared with measurements. Only its levels passed. The figures are HSE06's, mostly for Si, Ge and GaN, and no gate oxide or silicon nitride was checked.", "levels": "Passed in HSE06 and DD-r²SCAN, and missed in the other two. 55 of 57 were found, and missed by 0.13 eV on average (10% of the gap), and by up to 0.67. DD-r²SCAN's missed by 0.13, HISS's by 0.18 and r²SCAN's by 0.28. Differences within a host missed by 0.14 eV, which is 90% of their mean size, though those over 0.2 eV had the right sign in 93% of pairs. The only three in oxides (Ga₂O₃ and ZnO) were all about 0.4 eV too shallow (34 to 71% of their depth). HSE06's gaps of GaN and AlN are 8% too narrow, and the other hybrids' 5 to 16% too wide. Oxides' gaps may be further off.", "relaxation_energies": "Missed. 20 were too large by 0.17 eV on average (53% of the measured mean), as an offset and not a factor, and the other hybrids' were larger still. In GaN about 0.07 eV of that comes from how the measured ones are defined. Changes within a host were good to 28%, and those over 0.1 eV had the right sign in 96% of pairs. Ten phonon energies were 37% too low, largely as they leave out the ions beyond the cell.", "light": "Missed. All 16 energies were too low, by 0.45 eV on average (17%; DD-r²SCAN's missed by 12% and HISS's by 11%) and by up to 1.3 in ZnO, though changes over 0.2 eV within a host all had the right sign. Ten widths in GaN were within 11% on average, but their order was unreliable.", "cross_sections": "Missed badly. 30 of 44 got a value. The 16 that release under three times their relaxation energy were off by a median factor of 10, and by up to 10⁵. The other 14 were off by a median factor of about 6,000, and by up to 10¹⁰ or more, nearly all too low, as were all 7 at attractive centres.", "barriers": "Missed. The cross-sections' own had a value for only 11, which missed by 0.02 eV on average, or as much as their size. Of the 16 classical barriers on the curves, 8 were under 0.1 eV, and the rest were 0.12 to 2.3 eV. So a high barrier or a small cross-section here doesn't show that the real capture is slow."}, "known_error": "A random sample, of 69 levels of 25 defects, was repeated in HSE06 in a cell about twice as large, at one k-point. In gaps over 2 eV the levels moved by 0.3% of the gap on average, the relaxation energies by 1.5% of their mean and the barriers by 5% of theirs. In narrower gaps those were 1.3%, 7% and 27%, the last mostly in a few cases. Cross-sections typically moved under twofold, but at worst by over 10⁵ (in Ge). By the later, fuller set of those repeats, about one in nine distances between the minima, and one in seven Huang–Rhys factors, moved by 10% or more. Searching 26 crossings in all coordinates changed their barriers by about 20% of their mean, and lowered 5 by over 0.1 eV. In a small cell, VASP's HSE06 repeated 172 sums of the two relaxation energies to 0.3% of their mean in the wider gaps, and to 0.5% in the narrower. In one more it ended in another electronic state, and was 55% higher. A barrier that rests on an extended curve is rough. Searching 61 defects again, with three times the random moves, found a lower state at 7 of their 183 stable charges (4%).", "definitions": "Q is the mass-weighted distance along the straight line from the higher charge's minimum (x = 0) to the lower's (x = 1). A charge's relaxation energy is its energy at the other's structure above its own minimum. Its phonon energy is from the cell's curvature along Q about that minimum, and its Huang–Rhys factor counts the phonons in its relaxation. A barrier on the curves is the least classical energy at which the two states meet, with the carrier at its band's edge. Tunnelling or a crossing off the line can make a real activation energy far lower, and a repulsive centre's field adds to it. Marcus's is (released − λ)²/4λ, for the mean relaxation energy λ, where the two are within twofold. A capture is inverted if it releases more than the final charge's relaxation energy. Light's energies are vertical ones, between the level and that band's edge. They're given where they lie in the gap and both charges keep the carrier on the defect, and don't show that it glows. A width is at half height, for a Gaussian. It takes one vibration along the line for all those in the cell, and so is narrower than they would give wherever soft and stiff ones both take part. A cross-section is for direct capture by many phonons alone, into one final structure, and is the coefficient over √(3kT/m), with the density-of-states mass. It leaves out capture through excited or hydrogen-like states, other vibrations, Auger capture and light, so a real one can be far larger. The carrier is taken to be in its band, though many oxides trap holes by themselves. A host's atom between the sites, with an empty site beside it, has sometimes just swung aside by about 1 Å, with its bonds whole. A small v is a vacancy.", "band_gap_eV": {"HSE06": 3.21, "DD-r²SCAN": 3.69, "HISS": 4.06, "r²SCAN": 2.36}, "level_above_valence_band_eV": {"HSE06": 3.08, "DD-r²SCAN": 3.3, "HISS": 3.63, "r²SCAN": 2.31}, "distance_between_the_minima_u½Å": {"HSE06": 2.81, "DD-r²SCAN": 2.82, "HISS": 2.91, "r²SCAN": 2.7}, "longest_move_of_an_atom_Å": {"HSE06": 0.21, "DD-r²SCAN": 0.21, "HISS": 0.22, "r²SCAN": 0.2}, "part_of_each_relaxation_energy_from_ions_beyond_the_cell_eV": 0.14, "states": [{"charge": 0, "net_spin_μB": 5, "structure_in_HSE06": "One Mn lies on a 4-fold site of Ga, with 3 N at 2.06 Å. A 4-fold site of N is empty, 1.80 Å from the Mn.", "relaxation_energy_eV": {"HSE06": 0.73, "DD-r²SCAN": 0.74, "HISS": 0.81, "r²SCAN": 0.67}, "phonon_energy_meV": {"HSE06": 24, "DD-r²SCAN": 24, "HISS": 25, "r²SCAN": 24}, "Huang_Rhys_factor": {"HSE06": 26.0, "DD-r²SCAN": 26.0, "HISS": 28.0, "r²SCAN": 24.0}}, {"charge": -1, "net_spin_μB": 4, "structure_in_HSE06": "One Mn lies 0.35 Å from a 4-fold site of Ga, with 3 N at 2.10 to 2.14 Å. A 4-fold site of N is empty, 1.60 Å from the Mn.", "relaxation_energy_eV": {"HSE06": 0.7, "DD-r²SCAN": 0.72, "HISS": 0.78, "r²SCAN": 0.65}, "phonon_energy_meV": {"HSE06": 26, "DD-r²SCAN": 26, "HISS": 27, "r²SCAN": 26}, "Huang_Rhys_factor": {"HSE06": 23.0, "DD-r²SCAN": 24.0, "HISS": 25.0, "r²SCAN": 21.0}}], "electron_capture": {"reaction": "Mn_Ga–v_N(0) + e⁻ → Mn_Ga–v_N(-1)", "centre": "neutral", "energy_released_eV": {"HSE06": 0.13, "DD-r²SCAN": 0.39, "HISS": 0.43, "r²SCAN": 0.06}, "barrier_on_the_curves_eV": {"DD-r²SCAN": 0.04, "HISS": 0.04}, "Marcus's_barrier_eV": {"HSE06": 0.12, "DD-r²SCAN": 0.04, "HISS": 0.04, "r²SCAN": 0.14}, "absorbed_light_that_frees_the_carrier_eV": {"HSE06": 0.86, "DD-r²SCAN": 1.13, "HISS": 1.23, "r²SCAN": 0.73}, "doubts_on_the_cross_section": "The coupling along the line is very weak, as it is where symmetry forbids it, so other vibrations, or a band just past the edge, may carry the capture.", "direct_multiphonon_cross_section_at_300_K_cm²": {"HSE06": 8.2e-19, "DD-r²SCAN": 2.6e-17, "HISS": 2.5e-17, "r²SCAN": 2.9e-19}, "its_range_among_the_hybrids_in_decades": 1.5, "in_HSE06": {"coupling_eV_per_u½Å": 0.0039, "coupling_taken_at": "Mn_Ga–v_N(-1)", "Sommerfeld_factor_at_300_K": 1.0, "coefficient_at_300_K_cm³_per_s": 2.1e-11, "cross_section_cm²": {"150 K": 8.3e-20, "450 K": 2e-18}, "its_activation_energy_near_300_K_eV": 0.07}}, "hole_capture": {"reaction": "Mn_Ga–v_N(-1) + h⁺ → Mn_Ga–v_N(0)", "centre": "attractive", "energy_released_eV": {"HSE06": 3.08, "DD-r²SCAN": 3.3, "HISS": 3.63, "r²SCAN": 2.31}, "barrier_on_the_curves_eV": {"DD-r²SCAN": "over 2.5", "HISS": "over 2.5"}, "Marcus's_barrier_eV": {"HSE06": 1.97, "DD-r²SCAN": 2.25, "HISS": "over 2.5", "r²SCAN": 1.02}, "emitted_light_eV": {"HSE06": 2.35, "DD-r²SCAN": 2.56, "HISS": 2.82, "r²SCAN": 1.63}, "its_width_at_0_K_eV": {"HSE06": 0.39, "DD-r²SCAN": 0.4, "HISS": 0.41, "r²SCAN": 0.38}, "doubts_on_the_cross_section": "In HSE06 the capture releases over three times its relaxation energy, where one vibration gives far too little, and other routes usually take over. An attractive centre often captures much faster through its hydrogen-like states.", "direct_multiphonon_cross_section_at_300_K_cm²": {"HSE06": "under 1e-24", "DD-r²SCAN": "under 1e-24", "HISS": "under 1e-24", "r²SCAN": 4.7e-24}, "in_HSE06": {"coupling_eV_per_u½Å": 0.0054, "coupling_taken_at": "Mn_Ga–v_N(0)", "Sommerfeld_factor_at_300_K": 12.0}}, "agreement_between_methods": {"the_level_lies": {"in the gap's upper half": "HSE06, DD-r²SCAN, HISS and r²SCAN"}, "the_lower_barrier_on_the_curves_is": {"the electron's": "HSE06, DD-r²SCAN, HISS and r²SCAN"}, "the_electron's_capture_is": {"not inverted": "HSE06, DD-r²SCAN, HISS and r²SCAN"}, "the_hole's_capture_is": {"inverted": "HSE06, DD-r²SCAN, HISS and r²SCAN"}, "range_of_λ_among_the_hybrids_as_percent_of_its_mean": 11}, "atoms_in_HSE06": {"orbital_that_takes_the_carrier": "By Löwdin's projections at x = 0.5 and one k-point, which can make like atoms differ, it has 26% on Ga1 (mostly p), 18% on Mn1 (mostly d), 10% on Ga2 (mostly p) and 9% on Ga3 (mostly p), and 5% on the half of the atoms that is furthest from the defect.", "bonds_and_near_distances_that_change_most_Å_from_0_to_-1": ["Ga1–Mn1 3.051 → 2.760", "Ga3–Mn1 3.068 → 2.833", "Ga2–Mn1 3.051 → 2.820", "N2–Mn1 2.056 → 2.137", "Ga1–N8 1.940 → 2.016", "Ga3–N7 1.933 → 1.983", "Ga2–N6 1.950 → 1.997", "N1–Mn1 2.055 → 2.100", "N3–Mn1 2.063 → 2.106"], "shortest_distances_between_a_vacancy's_neighbours_Å": ["Ga–Mn 3.05 → 2.76 (3.18 in the perfect crystal)", "Ga–Mn 3.05 → 2.82 (3.18 in the perfect crystal)", "Ga–Mn 3.07 → 2.83 (3.18 in the perfect crystal)", "Ga–Ga 3.16 → 2.95 (3.18 in the perfect crystal)", "Ga–Ga 3.14 → 3.12 (3.18 in the perfect crystal)", "Ga–Ga 3.16 → 3.13 (3.18 in the perfect crystal)"], "columns": "atom | place at x = 0, in Å from the defect's middle | move to x = 1, in Å | moments at x = 0 and 1, in μB | Bader charges likewise", "nearest_atoms": ["Mn1 | -0.74 0.43 0.29 | 0.16 -0.12 -0.05 | 4.42 4.13 | 1.19 1.06", "Ga3 | 0.74 -0.43 -2.25 | 0.02 0.08 0.09 | 0.03 -0.03 | 1.30 1.21", "N1 | -2.48 -0.46 -0.32 | 0.03 -0.01 0.00 | 0.06 0.05 | -1.71 -1.70", "N2 | -0.84 2.39 -0.32 | 0.01 -0.03 0.01 | 0.07 0.04 | -1.71 -1.70", "N3 | -0.84 0.48 2.35 | 0.01 -0.01 -0.02 | 0.06 0.05 | -1.71 -1.70", "N4 | 0.74 -2.25 2.29 | 0.00 -0.05 0.07 | 0.01 -0.04 | -1.67 -1.69", "N5 | -0.85 -3.16 -0.30 | -0.04 -0.07 0.00 | 0.01 -0.04 | -1.68 -1.69", "N6 | 2.32 0.48 2.29 | -0.01 -0.01 -0.04 | 0.01 0.02 | -1.67 -1.67", "N7 | 0.74 -2.26 -2.87 | -0.01 0.05 0.03 | 0.00 0.01 | -1.68 -1.67", "N8 | 2.33 -3.17 -0.29 | -0.05 0.02 0.03 | 0.00 -0.01 | -1.68 -1.68"]}, "curves_in_HSE06": {"columns": "x | Q in u½Å | the cell's energy in eV above its own minimum, of Mn_Ga–v_N(0) | of Mn_Ga–v_N(-1). Brackets mark a point that the curve leaves out, as one charge's electrons are changing their state there or before it, and a dash one that wasn't obtained.", "points": ["-2.26 | -6.36 | 2.594 | –", "-1.64 | -4.62 | 1.393 | –", "-1.06 | -2.98 | 0.592 | –", "-0.50 | -1.40 | 0.134 | (0.993)", "0.00 | 0.00 | 0.000 | 0.552", "0.25 | 0.70 | 0.035 | 0.326", "0.50 | 1.41 | 0.142 | 0.151", "0.75 | 2.11 | 0.324 | 0.039", "1.00 | 2.81 | 0.586 | 0.000", "1.48 | 4.15 | 1.328 | 0.157", "1.92 | 5.41 | 2.331 | 0.623", "2.35 | 6.62 | 3.623 | 1.425", "2.78 | 7.82 | 5.251 | 2.628"]}, "host_crystal": {"primitive_cell_Å": ["3.1839 0.0000 0.0000", "-1.5920 2.7574 0.0000", "0.0000 0.0000 5.1846"], "supercell_matrix": [[3, -1, 1], [-2, -3, 2], [1, -2, -2]], "nearest_image_Å": 12.6, "means_over_directions_in_r²SCAN": {"optical_permittivity": 5.43, "static_permittivity": 9.95, "mean_longitudinal_optical_phonon_meV": 91}, "masses_of_one_band_and_valley_in_HSE06": {"electron": {"density_of_states": 0.2, "harmonic_mean": 0.2}, "hole": {"density_of_states": 1.4, "harmonic_mean": 0.51}}}, "run_times": ["HSE06 relaxation and search for lower electronic states in our DFT code, 3 runs (155 atoms): 27 to 41 s each on one H100.", "HSE06 in our DFT code: both charges' relaxations, the points of both curves, and the searches for lower electronic states (155 atoms): 218 s on one H100.", "HSE06 relaxation of the perfect supercell, and band edges in the primitive cell, in our DFT code (156 atoms): 19 s on one H200.", "HSE06 electron–phonon couplings with the band edges in our DFT code (155 atoms): 160 s on one H100.", "DD-r²SCAN in our DFT code: both charges' relaxations, the points of both curves, and the searches for lower electronic states (155 atoms): 292 s on one H100.", "DD-r²SCAN relaxation of the perfect supercell, and band edges in the primitive cell, in our DFT code (156 atoms): 17 s on one H200.", "HISS in our DFT code: both charges' relaxations, the points of both curves, and the searches for lower electronic states (155 atoms): 360 s on one H100.", "HISS relaxation of the perfect supercell, and band edges in the primitive cell, in our DFT code (156 atoms): 28 s on one H200.", "r²SCAN in our DFT code: both charges' relaxations, the points of both curves, and the searches for lower electronic states (155 atoms): 1,052 s on 32 vCPUs (AMD EPYC 9755).", "r²SCAN relaxation of the perfect supercell, and band edges in the primitive cell, in our DFT code (156 atoms): 12 s on one H200."]}